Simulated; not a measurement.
{"formula": "KNa2YSi6O15", "space_group": "Imma", "property": "point defect", "of": {"defect": "Na on K's site"}, "method": {"name": "r²SCAN supercell at one k-point, searched from several starting structures in PBEsol, corrected for its size, and set against HSE06's band edges", "program": "VASP 6.6.1, with our DFT code for the band edges and the permittivity, and pydefect 0.10.1 for the correction", "known_error": "This sort of defect wasn't checked systematically, but donors' levels deeper than 0.1 eV were 0.4 eV from measured ones on average, and anion vacancies' 0.6 eV, and localised holes were up to 0.8 eV too deep; formation energies were 0.5 eV off for Schottky and Frenkel pairs, nearly all in halides, and a like calculation of neutral oxygen vacancies was 0.8 eV off."}, "notes": ["Charges from +2 to −2 were calculated, in a supercell of 100 atoms whose images lie 10.1 Å apart. There, at one mean-value k-point, away from Γ, VASP relaxed 16 defect structures with PBEsol, and then, with r²SCAN, the best at each charge that the defect held. A relaxation stops, often at its first step in the second functional, once it is predicted to gain under 4 meV more in the first or 8 meV in the second, and that gain is counted. One that runs out of steps may have up to 50 meV left. The size correction (after Kumagai and Oba) uses a static permittivity of 5.8 to 7.6 by axis.", "An electron that might trap itself beside it wasn't sought. Only the nearest neighbours are listed, so longer bonds may be left out. HSE06 often makes so wide a gap too narrow, by a few tenths of an eV or, in the widest, by over 2 eV, so levels may lie further from one edge or both than is given, and one just inside the true gap may be missed. The edges' error also passes into the formation energies of charged states, and of those with a shallow or localised carrier.", "The remaining notes are on the crystal's structure and ground state.", "The gap in r²SCAN is typically 20 to 30% too narrow, by our tests."], "values": {"host_band_gap_eV": 6.71, "stable_charges": [1, 0], "transition_levels": [{"charges": "+1/0", "above_valence_band_eV": 1.27, "below_conduction_band_eV": 5.44, "kind": "hole localised at the defect"}], "formation_energy_with_fermi_level_at_valence_band_top_eV": {"+1": -1.23, "0": 0.05}, "formation_energy_with_fermi_level_in_mid_gap_eV": 0.05, "growth_for_these_energies": {"favours_the_defect": "most", "chemical_potentials_from_elements_at_0_K_eV": {"Na": -0.87, "K": -1.48}, "in_equilibrium_with": ["solid Na₃YSi₆O₁₅ from the Materials Project"]}, "opposite_growth": {"chemical_potentials_from_elements_at_0_K_eV": {"Na": -2.81, "K": -2.63}, "in_equilibrium_with": ["solid K₃YSi₆O₁₅ (structure by analogy)"], "adds_to_formation_energy_eV": 0.78}, "unpaired_electrons": {"+1": 1, "0": 0}, "capture_of_a_carrier": {"charge_before": 1, "captures": "electron", "zero_phonon_line_eV": 5.43, "relaxation_energy_eV": 1.57, "mean_phonon_energy_meV": 78, "huang_rhys_factor": 20.2, "classical_barrier_to_nonradiative_capture_eV": 2.39, "emission_peak_if_radiative_eV": 3.87, "emission_width_at_300_K_eV": 0.86}}, "structure": {"cell": {"a": 8.567, "b": 14.973, "c": 10.611}, "sites": [["K", "4e", 0, 0.25, 0.1803], ["Na", "8g", 0.25, 0.508, 0.25], ["Y", "4a", 0, 0, 0], ["Si", "8h", 0, 0.15, 0.7154], ["Si", "16j", 0.1722, 0.1456, 0.4686], ["O", "4e", 0, 0.25, 0.7749], ["O", "8h", 0, 0.0724, 0.8163], ["O", "8h", 0, 0.1202, 0.408], ["O", "8i", 0.2043, 0.25, 0.429], ["O", "16j", 0.1526, 0.1391, 0.6218], ["O", "16j", 0.1906, 0.0862, 0.0847]], "relaxed_in": "r²SCAN", "starting_structure": "a calculated one from the Materials Project"}, "ground_state": {"method": "r²SCAN", "program": "our DFT code", "energy_above_hull_meV_per_atom": 0, "magnetic_order": "none"}, "notes_on_the_results": {"notes": ["Aligned by the mean electrostatic potential, HSE06's valence-band top lies 0.84 eV below r²SCAN's, and its conduction-band bottom 0.28 eV above r²SCAN's, whose gap is 5.60 eV with the supercell's settings. Unless it is said below, a deep level stays put while those edges move, so its depth changes by that edge's shift.", "At the level (+1/0) the hole is localised on a single O (one with 1 Na, 1 Si and 1 Y neighbours). Its energy is taken from the orbital that it empties, in the distorted cell with that orbital filled, since r²SCAN would spread it out, and moves with the valence-band top from r²SCAN to HSE06.", "At a charge of 0, it has 7 O at 2.41 to 3.36 Å, where K had 10 O at 2.79 to 3.17 Å (of which 3 O are now 3.79 to 3.95 Å away), and lies 0.9 Å off the site. At a charge of +1 the defect has the localised hole. 82% of its orbital is on one O, with 9% on another O nearby. The first O's bond to Si, of 1.57 Å, lengthens by 0.08 Å, its bond to Y, of 2.24 Å, lengthens by 0.22 Å, and its bond to Na, of 2.26 Å, lengthens by 0.12 Å. Farther out, one O at 3.09 Å moves most, by 0.33 Å inwards.", "At a charge of +1 the defect can capture an electron from the conduction-band bottom, which frees 5.43 eV. The atoms then move, by 3.9 amu^½ Å in mass-weighted distance, and give 1.57 eV to phonons, so the emission peaks at 3.87 eV. Of that relaxation, 0.42 eV is the correction for the cell's size, mostly for the ions' polarisation beyond it. The motion and its forces are only those within the cell. By the forces that set off that motion, the phonons' mean energy is 78 meV, and so the Huang–Rhys factor is 20. That makes the band 0.82 eV wide at half its height in the cold, and 0.86 eV at 300 K. The two states' parabolas cross 2.4 eV up, which is the classical barrier to capture without light. Any error in HSE06's gap passes into these energies. Stiff modes rule the phonons' mean energy, so the Huang–Rhys factor is a lower bound. In our tests in GaN, this method's emission peaks were 0.15 to 0.9 eV too low.", "By this method a hole also traps itself in the perfect crystal, by 1.08 eV, so no more than the rest of its depth binds it to the defect.", "O₂ is taken as no richer than at 1000 K and 1 bar, and all else is at 0 K. With the Fermi level less than 1.23 eV above the valence-band top its energy is below zero, so it would form until it had pushed the Fermi level back."]}, "run_times": {"this_property": ["Our DFT code, r²SCAN single point (50 atoms, 16 k-points): 23 s on 4 vCPUs (AMD EPYC).", "Our DFT code, HSE06 single point with band energies (50 atoms, 16 k-points, bands at 2 k-points): 3.1 min on 32 vCPUs (AMD EPYC).", "Our DFT code, r²SCAN single point with band energies (50 atoms, 36 k-points, bands at 4 k-points): 26 s on 16 vCPUs (AMD EPYC).", "Our DFT code, r²SCAN DFPT Γ-point phonons, permittivity and Born charges with their ground state (50 atoms, 16 k-points, further k-points of its own for the field's response): 2.2 min on 16 vCPUs (AMD EPYC).", "pydefect, finite-size charge corrections, 23 runs: 2 to 7 s each on 4 vCPUs (AMD EPYC), summing to 78 s.", "Its runs, timed or not, include those on the perfect crystal, and any on an element, but not those behind its hull of competing phases."]}}